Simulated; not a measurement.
{"formula": "CdSiAs1.786P0.214", "space_group": "I-42d", "property": "random alloy", "of": {"alloy": "CdSi(As1-xPx)2", "x": 0.107}, "method": {"name": "r²SCAN on a special quasirandom cell of 112 atoms, at 0 K and without the entropy of mixing; the gap is HSE06's without spin–orbit coupling, self-consistent on one k-point, plus what a dense mesh adds in the end members, and with degenerate band edges averaged", "program": "The DFT code, and icet 4.0 for the arrangement", "known_error": "In our tests on 14 alloys of tetrahedral semiconductors, the gap (with spin–orbit coupling, where that was calculated) was on average 0.2 eV narrower than the measured one (mostly at low temperature); outside the nitrides the bowing was on average 0.1 eV off, and usually too small; and six alloys' interaction parameters lay on average 0.03 eV from those fitted to phase diagrams, usually above."}, "notes": ["The distances are means over each shared site's 4 nearest atoms."], "values": {"band_gap_eV": 1.57, "band_gap_with_spin_orbit_eV": 1.54, "gap_type": "direct", "valence_top_at": "Γ", "conduction_bottom_at": "Γ", "bowing_at_this_x_eV": 0.19, "end_members_gaps_in_this_structure_eV": {"CdSiAs2": 1.43, "CdSiP2": 2.01}, "mixing_energy_meV_per_atom": 2.0, "interaction_parameter_eV_per_shared_site": 0.041, "formation_energy_eV_per_atom": -0.211, "density_g_per_cm3": 4.93, "volume_Å3_per_atom": 23.64, "volume_above_vegards_law_percent": 0.0, "mean_nearest_neighbour_distances_Å": {"Cd–As": 2.65, "Cd–P": 2.59, "Si–As": 2.36, "Si–P": 2.27}}, "structure": {"cell": {"a": 5.893, "c": 10.89}, "sites": [["Cd", "4a", 0, 0, 0], ["Si", "4b", 0, 0, 0.5], [{"As": 0.893, "P": 0.107}, "8d", 0.2911, 0.25, 0.125]], "relaxed_in": "r²SCAN", "starting_structure": "one between the relaxed CdSiAs2 and CdSiP2, both begun in the structure of CdSiAs2, which is a calculated one from the Materials Project"}, "ground_state": {"method": "r²SCAN", "program": "dft", "energy_above_hull_meV_per_atom": 2}, "notes_on_the_results": {"notes": ["The gap with spin–orbit coupling is HSE06's, less the 0.03 eV that the coupling takes from r²SCAN's gap in this cell.", "Two conduction states at Γ cross in this series. One is zinc blende's s-like state, which is the lower of the two in CdSiAs2. The cations' order folds the other to Γ from zinc blende's zone boundary, and it's the lower in CdSiP2, whose least gap needn't be at Γ. This cell's edge is the s-like one, by an unfolding of its semilocal levels onto zinc blende, with the shift that HSE06 gives them in the end members. The bowing is taken between the end members' HSE06 gaps to that same state, which are 1.43 eV in CdSiAs2 and 2.86 in CdSiP2.", "The structure is the supercell's average, in CdSiAs2's symmetry, and the atoms lie up to 0.12 Å from its sites. A learned potential took the relaxation's first steps, and DFT finished it.", "The formation energy is relative to hcp Cd, diamond Si, black P (measured enthalpies usually start from red P or else from white P, which lies higher) and black As (not its usual form)."]}, "run_times": {"this_property": ["r²SCAN single point, 2 runs (8 atoms): 17 s (200 k-points) and 18 s (75 k-points, spin-polarised) on 4 vCPUs (Intel Xeon).", "r²SCAN relaxation (8 atoms, 75 k-points, 5 steps): 21 s on 4 vCPUs (Intel Xeon).", "r²SCAN single point with band energies, 2 runs (8 atoms, 75 k-points): 10 s (bands at 14 k-points) and 20 s (bands at 49 k-points) on 4 vCPUs (Intel Xeon).", "The learned potential PET-MAD, first guess at the structure, which DFT may not use (8 atoms): 14 s on 4 vCPUs (Intel Xeon).", "r²SCAN single point, 4 runs (8 atoms): from 8 s (245 k-points) to 20 s (112 k-points) on 4 vCPUs (AMD EPYC), summing to 53 s.", "r²SCAN relaxation (8 atoms, 75 k-points, 4 steps): 9 s on 4 vCPUs (AMD EPYC).", "r²SCAN relaxation (112 atoms, 2×2×2 k-mesh, 4 steps): 2.9 min on 16 vCPUs (AMD EPYC).", "r²SCAN single point with band energies, 4 runs (8 atoms): from 7 s (14 k-points, bands at 4 k-points) to 11 s (75 k-points, bands at 11 k-points) on 4 vCPUs (AMD EPYC), summing to 36 s.", "r²SCAN single point with band energies (112 atoms, 1 k-point, bands at 1 k-point): 32 s on 16 vCPUs (AMD EPYC).", "The learned potential PET-MAD, relaxations of the shaken end members, with the choice of their supercell (112 atoms): 50 s on 4 vCPUs (AMD EPYC).", "HSE06 single point with band energies, 4 runs (8 atoms, bands at 4 k-points): from 15 s to 30 s (both of those: 75 k-points) on 16 vCPUs (AMD EPYC), summing to 81 s.", "icet and the learned potential PET-MAD, search for a special quasirandom structure, and its relaxation to start DFT from (112 atoms): 43 s on 4 vCPUs (AMD EPYC).", "r²SCAN+SOC single point with band energies, 2 runs (8 atoms, 14 k-points, bands at 4 k-points): 16 to 22 s each on 4 vCPUs (AMD EPYC).", "r²SCAN+SOC single point with band energies (112 atoms, 1 k-point, bands at 1 k-point): 2.4 min on 16 vCPUs (AMD EPYC).", "HSE06 single point with unfolded bands (112 atoms, 1 k-point, bands at 1 k-point): 26 min on 32 vCPUs (AMD EPYC).", "HSE06 single point with unfolded bands, 2 runs (8 atoms, 14 k-points, bands at 2 k-points): 67 s to 1.9 min each on 16 vCPUs (Intel Xeon).", "r²SCAN single point with unfolded bands, 3 runs (bands at 2 k-points): from 3 s (8 atoms, 14 k-points) to 6.7 min (112 atoms, 1 k-point) on 16 vCPUs (Intel Xeon), summing to 6.9 min.", "Together these used 19 vCPU-hours.", "Its runs, timed or not, include those on its pure end members."]}}